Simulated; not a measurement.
{"material": "amorphous As₂₀Te₈₀", "nominal_atomic_percent": {"As": 20.0, "Te": 80.0}, "how_its_cells_were_made": "A learned potential (a NEP) cooled 6 melts of about 100 atoms (starting temperature 1200 K) at 0.7 K/ps, under 0.3 GPa, and another, PET-MAD, annealed them. VASP, in r²SCAN+rVV10 without spin, then relaxed each glass's atoms and volume at 0 K. The melts were cooled under a load, which was chosen to bring six trial glasses near their measured densities. So fast a quench leaves more disorder than a real glass has, and the composition may really crystallise or unmix.", "cell": "Number 4 of 6. One cell's values scatter about the glass's.", "atoms_in_the_cell": {"As": 20, "Te": 80}, "structure": {"method": "A learned potential's quench, last relaxed in r²SCAN+rVV10 by our DFT code.", "cubic_cell_side_angstrom": 15.137, "positions_angstrom": {"As": [[4.89, 10.21, 13.86], [11.0, 6.27, 2.35], [1.72, 2.51, 7.64], [11.66, 7.19, 10.37], [11.65, 0.3, 12.83], [5.85, 5.87, 12.13], [6.98, 9.61, 12.61], [5.8, 1.92, 3.98], [3.9, 6.42, 13.6], [5.97, 8.08, 10.95], [7.87, 3.44, 10.07], [14.92, 14.91, 8.73], [9.87, 9.0, 4.95], [14.75, 1.09, 10.81], [2.75, 13.32, 2.73], [15.02, 13.45, 5.62], [9.29, 1.18, 12.83], [9.21, 3.08, 2.89], [11.36, 7.37, 6.08], [2.86, 0.21, 1.32]], "Te": [[5.95, 7.0, 7.21], [11.25, 12.78, 12.42], [14.95, 5.52, 4.42], [11.4, 9.34, 7.91], [14.72, 12.84, 3.03], [8.61, 7.57, 3.12], [6.82, 5.7, 4.77], [5.02, 10.43, 3.47], [4.99, 12.51, 1.55], [9.07, 4.42, 7.95], [0.76, 1.58, 2.04], [5.63, 1.4, 8.27], [6.54, 2.63, 13.77], [13.7, 9.19, 13.27], [0.7, 3.73, 13.28], [8.18, 11.01, 1.06], [13.02, 5.78, 0.09], [13.53, 3.0, 14.61], [3.63, 11.77, 10.03], [11.16, 4.34, 4.16], [12.18, 12.41, 9.81], [2.34, 7.02, 4.83], [9.88, 5.0, 0.3], [5.38, 7.26, 0.5], [2.67, 6.9, 9.55], [4.27, 8.92, 6.19], [10.77, 9.74, 0.96], [0.59, 3.37, 9.91], [9.28, 4.49, 12.11], [1.27, 5.99, 7.31], [1.73, 14.12, 14.35], [6.22, 14.17, 6.6], [8.78, 13.45, 7.57], [6.03, 10.69, 8.94], [11.59, 10.51, 3.39], [7.8, 7.81, 14.35], [14.33, 15.03, 14.85], [8.59, 8.68, 7.76], [12.12, 1.2, 10.41], [11.57, 14.43, 5.53], [3.2, 14.4, 5.09], [13.29, 7.77, 4.32], [13.14, 11.8, 6.52], [1.97, 12.0, 6.23], [5.57, 0.31, 10.99], [4.59, 12.46, 12.49], [14.64, 2.03, 6.26], [3.76, 2.95, 13.93], [8.38, 7.24, 10.18], [7.92, 12.36, 10.01], [2.45, 2.92, 3.81], [12.71, 14.89, 3.05], [15.06, 9.7, 7.09], [14.98, 8.72, 1.28], [6.43, 3.82, 2.23], [1.69, 9.46, 3.31], [8.37, 14.03, 13.92], [3.65, 4.61, 1.96], [2.4, 0.08, 8.53], [14.88, 12.78, 10.31], [10.48, 2.24, 6.97], [8.34, 1.21, 4.5], [13.78, 11.95, 14.06], [8.85, 1.01, 10.17], [11.86, 4.7, 11.28], [5.17, 3.52, 5.97], [10.67, 14.22, 1.04], [4.52, 4.84, 10.12], [8.65, 12.85, 3.02], [1.17, 11.19, 0.17], [12.89, 3.48, 7.89], [14.24, 6.9, 10.34], [3.12, 1.35, 11.61], [15.08, 9.51, 9.87], [7.04, 11.5, 5.08], [11.1, 8.81, 12.45], [0.72, 6.25, 0.05], [3.16, 8.76, 12.56], [6.34, 0.26, 0.14], [10.44, 2.06, 0.75]]}}, "density": {"method": "The volume that VASP's r²SCAN+rVV10 gave after the learned potential's quench.", "known_error": "It was about 4% under the measured density in 32 chalcogenide glasses and films.", "g_per_cm3": 5.61}, "thermal_conductivity": {"method": "Calculated by the harmonic theory of Allen and Feldman, in r²SCAN+rVV10 without spin, by our plane-wave PAW DFT code. That relaxed the cell's atoms again at its volume, to 0.003 eV/Å, and found its force constants by perturbation theory, at 300 eV and Γ. They were interpolated to 4×4×4 wavevectors. The long-ranged forces of the Born charges are left out in this cell, where the filled and empty levels at that k-point, which may be a defect's, lie within 0.5 eV, and the levels there are smeared by 0.05 eV. A mode's diffusivity sums its couplings to the others by the heat flux, and we gave that sum's delta function a Gaussian's standard deviation of 0.26 meV, which is four spacings of the lower half of the modes. The modes have Bose–Einstein statistics, and the structure is frozen at every temperature. Anharmonicity, the long free paths of sound waves, any electrons' heat and a film's interfaces are left out.", "known_error": "It usually reads low, and it failed its check on changes. For about 35 chalcogenide glasses and films at room temperature, it gave a median of about 0.75 of the measured value, and 0.6 to 1.15 for eight in ten. Most bulk selenides read about 0.7, as did Ge₂Sb₂Te₅, the best-measured film, while one laboratory's films and two Te-rich glasses mostly read high. It followed the changes among bulk Ge–Ga–Se glasses, but among like tellurides it did worse than assuming none. Other temperatures are unchecked, and many such glasses soften or crystallise below 600 K.", "at_300_k_w_per_m_k": 0.131, "along_x_y_and_z_at_300_k_w_per_m_k": [0.126, 0.137, 0.13], "by_temperature_w_per_m_k": {"100 K": 0.125, "150 K": 0.128, "200 K": 0.13, "250 K": 0.13, "300 K": 0.131, "400 K": 0.131, "500 K": 0.131, "600 K": 0.131}}, "run_times": ["r²SCAN+rVV10 relaxation, perturbation theory and Allen–Feldman sums in our DFT code (100 atoms): 3,416 s on 16 vCPUs (AMD EPYC)."]}